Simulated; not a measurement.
{"formula": "ZnSnSb2", "space_group": "I-42d", "property": "point defect", "of": {"defect": "Li on Zn's site"}, "method": {"name": "r²SCAN+rVV10 supercell at one k-point, searched from several starting structures in PBEsol, corrected for its size, and set against HSE06's band edges", "program": "VASP 6.6.1, with our DFT code for the band edges and the permittivity, and pydefect 0.10.1 for the correction", "known_error": "Twenty-four acceptors' levels were 0.26 eV from measured ones on average, and mostly too deep; formation energies were 0.5 eV off for Schottky and Frenkel pairs, nearly all in halides, and a like calculation of neutral oxygen vacancies was 0.8 eV off."}, "notes": ["Only the nearest neighbours are listed, so longer bonds may be left out.", "The remaining notes are on the crystal's structure and ground state.", "With spin–orbit coupling a gap in r²SCAN+rVV10 is usually too narrow, so it needn't be nearer the real one than the gap without."], "caution": "Some of these results are doubtful; see the notes after them.", "values": {"host_band_gap_eV": 0.57, "stable_charges": [0, -1], "transition_levels": [{"charges": "0/-1", "above_valence_band_eV": 0.02, "below_conduction_band_eV": 0.56, "kind": "shallow acceptor"}], "formation_energy_with_fermi_level_at_valence_band_top_eV": {"0": 0.7, "-1": 0.71}, "formation_energy_with_fermi_level_in_mid_gap_eV": 0.43, "growth_for_these_energies": {"favours_the_defect": "most", "chemical_potentials_from_elements_at_0_K_eV": {"Li": -0.99, "Zn": -0.32}, "in_equilibrium_with": ["elemental Sb", "solid SnSb from the Materials Project", "solid LiZnSb from the Materials Project"]}}, "structure": {"cell": {"a": 6.277, "c": 12.607}, "sites": [["Zn", "4a", 0, 0, 0], ["Sn", "4b", 0, 0, 0.5], ["Sb", "8d", 0.2234, 0.25, 0.125]], "relaxed_in": "r²SCAN+rVV10", "starting_structure": "a calculated one from the Materials Project"}, "ground_state": {"method": "r²SCAN+rVV10", "program": "our DFT code", "energy_above_hull_meV_per_atom": 0, "magnetic_order": "none"}, "notes_on_the_results": {"notes": ["Charges from +1 to −1 were calculated, in a supercell of 48 atoms whose images lie 11.8 Å apart. There, at one mean-value k-point, away from Γ, VASP relaxed six defect structures with PBEsol, and then, with r²SCAN+rVV10, the best at each charge that the defect held. A relaxation stops, often at its first step in the second functional, once it is predicted to gain under 4 meV more in the first or 8 meV in the second, and that gain is counted. One that runs out of steps may have up to 50 meV left. The size correction (after Kumagai and Oba) uses a static permittivity of 15.2 to 15.4 by axis, from our DFT code's perturbation theory with r²SCAN. That functional gives this crystal a direct gap of only 0.26 eV, so the permittivity is a rough one, from a coarse k-mesh that avoids the points of high symmetry.", "Aligned by the mean electrostatic potential, HSE06's valence-band top lies 0.15 eV below r²SCAN+rVV10's, and its conduction-band bottom 0.19 eV above r²SCAN+rVV10's, whose gap is 0.24 eV with the supercell's settings. Spin–orbit coupling is left out, and may narrow that gap by up to a few tenths of an eV. Unless it is said below, a deep level stays put while those edges move, so its depth changes by that edge's shift.", "The level (0/−1) is shallow: no deeper state of its hole was found by a search that began in PBEsol, and a hydrogen-like model with a calculated band mass of 0.28 free-electron masses binds it by roughly 0.016 eV.", "At a charge of −1, it has 4 Sb at 2.63 Å, where Zn had 4 Sb at 2.63 Å.", "The remaining notes are on the crystal's structure and ground state.", "In r²SCAN+rVV10, a gap as narrow as this crystal's is often half the real one, or less."]}, "run_times": {"this_property": ["Our DFT code, r²SCAN single point, 2 runs (8 atoms): 7 s (36 k-points) and 10 s (147 k-points) on 4 vCPUs (AMD EPYC).", "Our DFT code, r²SCAN single point with band energies, 5 runs (8 atoms): from 10 s (75 k-points, bands at 4 k-points) to 23 s (5×5×5 k-mesh, bands at 61 k-points) on 4 vCPUs (AMD EPYC), summing to 68 s.", "Our DFT code, HSE06 single point with band energies, 2 runs (8 atoms, 75 k-points, bands at 3 k-points): 73 s to 1.9 min each on 16 vCPUs (AMD EPYC).", "Our DFT code, r²SCAN DFPT permittivity and Born charges with their ground state (8 atoms, 32 k-points): 4.1 min on 4 vCPUs (AMD EPYC).", "Our DFT code, r²SCAN DFPT Γ-point phonons with their ground state (8 atoms, 32 k-points): 21 min on 4 vCPUs (AMD EPYC).", "pydefect, finite-size charge corrections, 5 runs: 2 s each on 4 vCPUs (Intel Xeon), summing to 10 s.", "Its runs, timed or not, include those on the perfect crystal, and any on an element, but not those behind its hull of competing phases."]}}